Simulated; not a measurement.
{"series": "surface segregation, as its sublattice changes (dopant: B; crystal: 4H-SiC; face: (000-1); cover: H)", "what_changes": "its sublattice", "about": "These values are gathered from the members' own records, and the series may have further members that aren't given here. A pair of members is compared in the methods that have both. The methods disagree on it if two put it in opposite orders, each by more than any stated margin, and it's otherwise too close to tell if one is within that margin. Signs are counted likewise. A percentage is null where the mean size is within the margin. Agreement between methods doesn't show that they're right.", "quantities": [{"quantity": "the segregation energy from a deep layer to the lowest site in the outermost layer of the atoms that it replaces, with any cover left in place, in eV", "methods_and_checks": ["Plane-wave PAW DFT on slabs in the DFT code, with no zero-point terms. The structures were relaxed with r²SCAN+rVV10, and any other method is a single point on those. This sort of step missed our check against measurements. Against 6 measured segregation enthalpies on Si(001) and Ge(001), r²SCAN+rVV10 was off by 0.29 eV on average (53% of their mean size), and too low in 4. On the same structures the error was 0.30 eV (53%) in HSE06-D3(BJ), 0.26 eV (47%) in rev-vdW-DF2, 0.28 eV (51%) in RPBE. Of 9 differences over 0.3 eV between those cases, r²SCAN+rVV10 had the right sign in 8, and was off by 0.39 eV (72%) on average. The references are all one laboratory's, from growth that may not have reached equilibrium, and no compound was checked. RPBE has no dispersion term, so can put a state that dispersion binds, as it does a large adsorbed molecule, far too high. The methods' agreement is therefore also counted without it. "], "members": [{"member": "C sites", "r²SCAN+rVV10": -0.32, "HSE06-D3(BJ)": -0.36, "rev-vdW-DF2": -0.24, "RPBE": -0.2}, {"member": "Si sites", "r²SCAN+rVV10": -0.34, "HSE06-D3(BJ)": -0.44, "rev-vdW-DF2": -0.35, "RPBE": -0.34}], "agreement": {"margin": 0.03, "all methods but RPBE": {"on_each_member's_sign": {"agree": 2, "disagree": 0}, "on_each_pair's_order": {"agree": 0, "disagree": 0, "too_close_to_tell": 1}}, "all methods": {"on_each_member's_sign": {"agree": 2, "disagree": 0}, "on_each_pair's_order": {"agree": 0, "disagree": 0, "too_close_to_tell": 1}}, "HSE06-D3(BJ) against r²SCAN+rVV10": {"on_each_member's_sign": {"agree": 2, "disagree": 0}, "on_each_pair's_order": {"agree": 0, "disagree": 0, "too_close_to_tell": 1}, "mean_difference": -0.07, "mean_absolute_difference_as_percent_of_the_mean_size": 21.2, "mean_absolute_difference_in_changes_between_members_as_percent_of_their_mean_size": null}, "rev-vdW-DF2 against r²SCAN+rVV10": {"on_each_member's_sign": {"agree": 2, "disagree": 0}, "on_each_pair's_order": {"agree": 0, "disagree": 0, "too_close_to_tell": 1}, "mean_difference": 0.035, "mean_absolute_difference_as_percent_of_the_mean_size": 13.6, "mean_absolute_difference_in_changes_between_members_as_percent_of_their_mean_size": null}, "RPBE against r²SCAN+rVV10": {"on_each_member's_sign": {"agree": 2, "disagree": 0}, "on_each_pair's_order": {"agree": 0, "disagree": 0, "too_close_to_tell": 1}, "mean_difference": 0.06, "mean_absolute_difference_as_percent_of_the_mean_size": 18.2, "mean_absolute_difference_in_changes_between_members_as_percent_of_their_mean_size": null}}}, {"quantity": "the segregation energy from a deep layer to the lowest site in the second outermost layer of the atoms that it replaces, with any cover left in place, in eV", "methods_and_checks": ["Plane-wave PAW DFT on slabs in the DFT code, with no zero-point terms. The structures were relaxed with r²SCAN+rVV10, and any other method is a single point on those. This sort of step missed our check against measurements. Against 6 measured segregation enthalpies on Si(001) and Ge(001), r²SCAN+rVV10 was off by 0.29 eV on average (53% of their mean size), and too low in 4. On the same structures the error was 0.30 eV (53%) in HSE06-D3(BJ), 0.26 eV (47%) in rev-vdW-DF2, 0.28 eV (51%) in RPBE. Of 9 differences over 0.3 eV between those cases, r²SCAN+rVV10 had the right sign in 8, and was off by 0.39 eV (72%) on average. The references are all one laboratory's, from growth that may not have reached equilibrium, and no compound was checked. RPBE has no dispersion term, so can put a state that dispersion binds, as it does a large adsorbed molecule, far too high. The methods' agreement is therefore also counted without it. "], "members": [{"member": "C sites", "r²SCAN+rVV10": -0.03, "HSE06-D3(BJ)": -0.06, "rev-vdW-DF2": -0.02, "RPBE": -0.02}, {"member": "Si sites", "r²SCAN+rVV10": -0.01, "HSE06-D3(BJ)": -0.02, "rev-vdW-DF2": -0.01, "RPBE": -0.01}], "agreement": {"margin": 0.03, "all methods but RPBE": {"on_each_member's_sign": {"agree": 0, "disagree": 0, "too_close_to_tell": 2}, "on_each_pair's_order": {"agree": 0, "disagree": 0, "too_close_to_tell": 1}}, "all methods": {"on_each_member's_sign": {"agree": 0, "disagree": 0, "too_close_to_tell": 2}, "on_each_pair's_order": {"agree": 0, "disagree": 0, "too_close_to_tell": 1}}, "HSE06-D3(BJ) against r²SCAN+rVV10": {"on_each_member's_sign": {"agree": 0, "disagree": 0, "too_close_to_tell": 2}, "on_each_pair's_order": {"agree": 0, "disagree": 0, "too_close_to_tell": 1}, "mean_difference": -0.02, "mean_absolute_difference_as_percent_of_the_mean_size": null, "mean_absolute_difference_in_changes_between_members_as_percent_of_their_mean_size": null}, "rev-vdW-DF2 against r²SCAN+rVV10": {"on_each_member's_sign": {"agree": 0, "disagree": 0, "too_close_to_tell": 2}, "on_each_pair's_order": {"agree": 0, "disagree": 0, "too_close_to_tell": 1}, "mean_difference": 0.005, "mean_absolute_difference_as_percent_of_the_mean_size": null, "mean_absolute_difference_in_changes_between_members_as_percent_of_their_mean_size": null}, "RPBE against r²SCAN+rVV10": {"on_each_member's_sign": {"agree": 0, "disagree": 0, "too_close_to_tell": 2}, "on_each_pair's_order": {"agree": 0, "disagree": 0, "too_close_to_tell": 1}, "mean_difference": 0.005, "mean_absolute_difference_as_percent_of_the_mean_size": null, "mean_absolute_difference_in_changes_between_members_as_percent_of_their_mean_size": null}}}]}